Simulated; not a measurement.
{"formula": "CuInGeSe4", "space_group": "I-4", "property": "point defect", "of": {"defect": "Ge on In's site"}, "method": {"name": "r²SCAN+rVV10 supercell at one k-point, searched from several starting structures in PBEsol, corrected for its size, and set against HSE06's band edges", "program": "VASP 6.6.1, with our DFT code for the band edges and the permittivity, and pydefect 0.10.1 for the correction", "known_error": "This sort of defect wasn't checked systematically, but donors' levels deeper than 0.1 eV were 0.4 eV from measured ones on average, and anion vacancies' 0.6 eV; formation energies were 0.5 eV off for Schottky and Frenkel pairs, nearly all in halides, and a like calculation of neutral oxygen vacancies was 0.8 eV off."}, "notes": ["Charges from +1 to −1 were calculated, in a supercell of 56 atoms whose images lie 11.5 Å apart. There, at one mean-value k-point, away from Γ, VASP relaxed nine defect structures with PBEsol, and then, with r²SCAN+rVV10, the best at each charge that the defect held. A relaxation stops, often at its first step in the second functional, once it is predicted to gain under 4 meV more in the first or 8 meV in the second, and that gain is counted. One that runs out of steps may have up to 50 meV left. The size correction (after Kumagai and Oba) uses a static permittivity of 10.7 to 11.8 by axis.", "The remaining notes are on the crystal's structure and ground state.", "r²SCAN+rVV10 puts Cu's and Ag's filled d levels too high, so such a compound's gap is typically 0.6 to 1.1 eV too narrow, and can close."], "caution": "Some of these results are doubtful; see the notes after them.", "structure": {"cell": {"a": 5.744, "c": 10.655}, "sites": [["Cu", "2a", 0, 0, 0], ["In", "2b", 0, 0, 0.5], ["Ge", "2c", 0, 0.5, 0.25], ["Se", "8g", 0.2372, 0.232, 0.137]], "relaxed_in": "r²SCAN+rVV10", "starting_structure": "a calculated one from the Materials Project"}, "values": {"host_band_gap_eV": 1.74, "stable_charges": [1, 0, -1], "transition_levels": [{"charges": "+1/0", "above_valence_band_eV": 1.22, "below_conduction_band_eV": 0.52}, {"charges": "0/-1", "above_valence_band_eV": 1.4, "below_conduction_band_eV": 0.34}], "formation_energy_with_fermi_level_at_valence_band_top_eV": {"+1": -0.3, "0": 0.91, "-1": 2.31}, "formation_energy_with_fermi_level_in_mid_gap_eV": 0.56, "growth_for_these_energies": {"favours_the_defect": "most", "chemical_potentials_from_elements_at_0_K_eV": {"Ge": -0.72, "In": -1.59}, "in_equilibrium_with": ["solid GeSe₂ from the Materials Project", "solid Cu₃GeSe₄ from OQMD", "solid InGeSe₃ from OQMD"]}, "opposite_growth": {"chemical_potentials_from_elements_at_0_K_eV": {"Ge": -0.94, "In": -1.69}, "in_equilibrium_with": ["elemental Se", "solid Cu₃GeSe₄ from OQMD", "solid CuIn₅Se₈ (structure by analogy)"], "adds_to_formation_energy_eV": 0.12}, "unpaired_electrons": {"+1": 0, "0": 1, "-1": 0}, "capture_of_a_carrier": {"charge_before": 0, "captures": "hole", "zero_phonon_line_eV": 1.22, "relaxation_energy_eV": 0.3, "mean_phonon_energy_meV": 19, "huang_rhys_factor": 15.6, "classical_barrier_to_nonradiative_capture_eV": 0.69, "emission_peak_if_radiative_eV": 0.91, "emission_width_at_300_K_eV": 0.3}}, "ground_state": {"method": "r²SCAN+rVV10", "program": "our DFT code", "energy_above_hull_meV_per_atom": 0, "magnetic_order": "none"}, "notes_on_the_results": {"notes": ["Aligned by the mean electrostatic potential, HSE06's valence-band top lies 0.46 eV below r²SCAN+rVV10's, and its conduction-band bottom 0.23 eV above r²SCAN+rVV10's, whose gap is 1.05 eV with the supercell's settings. Unless it is said below, a deep level stays put while those edges move, so its depth changes by that edge's shift.", "At a charge of +1, it has 4 Se at 2.43 Å, where In had 4 Se at 2.60 Å. At a charge of 0, with one unpaired electron and 75% of the atoms' spin on one Ge and four Se, it has 4 Se at 2.53 to 2.57 Å, where In had 4 Se at 2.60 Å. At a charge of −1, it has 4 Se at 2.62 to 2.70 Å, where In had 4 Se at 2.60 Å, and lies 0.4 Å off the site.", "At a charge of 0 the defect can capture a hole from the valence-band top, which frees 1.22 eV. The atoms then move, by 3.5 amu^½ Å in mass-weighted distance, and give 0.30 eV to phonons, so the emission peaks at 0.91 eV. Of that relaxation, 0.02 eV is the correction for the cell's size, mostly for the ions' polarisation beyond it. The motion and its forces are only those within the cell. By the forces that set off that motion, the phonons' mean energy is 19 meV, and so the Huang–Rhys factor is 16. That makes the band 0.18 eV wide at half its height in the cold, and 0.30 eV at 300 K. The two states' parabolas cross 0.69 eV up, which is the classical barrier to capture without light. Any error in HSE06's gap passes into these energies. Stiff modes rule the phonons' mean energy, so the Huang–Rhys factor is a lower bound. In our tests in GaN, this method's emission peaks were 0.15 to 0.9 eV too low.", "With the Fermi level less than 0.30 eV above the valence-band top its energy is below zero, so it would form until it had pushed the Fermi level back.", "The charge 0 is stable by only 0.09 eV, which is within this method's error, so it may not be stable at all. Only the nearest neighbours are listed, so longer bonds may be left out.", "Another form of this crystal is 2 meV per atom lower, so this one may be unstable to a distortion that this supercell can't hold."]}, "run_times": {"this_property": ["Our DFT code, r²SCAN single point, 2 runs (7 atoms): 8 s (4×4×4 k-mesh) and 12 s (245 k-points) on 4 vCPUs (AMD EPYC).", "Our DFT code, r²SCAN single point with band energies, 3 runs (7 atoms): from 7 s (4×4×4 k-mesh, bands at 3 k-points) to 14 s (4×4×4 k-mesh, bands at 62 k-points) on 4 vCPUs (AMD EPYC), summing to 28 s.", "Our DFT code, HSE06 single point with band energies (7 atoms, 5×5×5 k-mesh, bands at 2 k-points): 84 s on 16 vCPUs (AMD EPYC).", "Our DFT code, r²SCAN DFPT Γ-point phonons, permittivity and Born charges with their ground state (7 atoms, 128 k-points, 9×9×9 k-mesh for the density and further k-points of its own for the field's response): 6.8 min on 4 vCPUs (Intel Xeon 6975P-C).", "pydefect, finite-size charge corrections, 10 runs: 2 to 3 s each on 4 vCPUs, summing to 21 s.", "Its runs, timed or not, include those on the perfect crystal, and any on an element, but not those behind its hull of competing phases."]}}